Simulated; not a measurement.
{"formula": "Sc2PtSi2", "space_group": "C2/m", "property": "a calculation that gave no result", "of": {"calculation": "magnetocrystalline anisotropy", "settings": {"functional": "r2SCAN", "self-consistent": false}}, "method": {"name": "magnetocrystalline anisotropy, for the crystal as relaxed in r²SCAN", "program": "dft"}, "caution": "The crystal's structure or ground state is in some doubt; see the notes after the results.", "structure": {"cell": {"a": 9.89, "b": 4.103, "c": 9.599, "beta": 117.15}, "sites": [["Sc", "4i", 0.0018, 0, 0.3216], ["Sc", "4i", 0.1846, 0, 0.104], ["Pt", "4i", 0.2755, 0, 0.6556], ["Si", "4i", 0.3636, 0, 0.4403], ["Si", "4i", 0.4764, 0, 0.1132]], "relaxed_in": "r²SCAN", "starting_structure": "a calculated one, made by putting other elements into a structure from the Materials Project or the Crystallography Open Database and relaxing it with the learned potential PET-OMat"}, "ground_state": {"method": "r²SCAN", "program": "dft", "energy_above_hull_meV_per_atom": 33, "magnetic_order": "ferromagnetic"}, "notes_on_the_results": {"notes": ["The anisotropy is not settled, since the spins' response to spin–orbit coupling could not be solved.", "The remaining notes are on the crystal's structure and ground state.", "Another structure of this formula, one from OQMD in space group P4/mbm, lies 31 meV per atom below the crystal.", "DFT often gives a metal weak moments that the real one lacks, so this one's may not be real."]}, "run_times": {"this_calculation": ["r²SCAN single point with force-theorem magnetic anisotropy, stopped by an error (10 atoms, 240 k-points, spin-polarised): 37 s on 16 vCPUs (Intel Xeon)."]}}